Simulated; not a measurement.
{"formula": "Na3Tl5I8", "space_group": "R-3m", "property": "orbital make-up of the electronic states", "method": {"name": "r²SCAN+rVV10, with Löwdin's projections of the states", "program": "our DFT code", "known_error": "In our tests on 61 crystals, our DFT code and VASP agreed within 0.05 eV on a centre and 1 point on a share nine times in ten, but another choice of orbitals often changes a share by 10 to 60% of itself, and typically moves a centre by 0.1 eV, or by 0.3 for an early metal's d and 0.7 for a metal's p."}, "notes": ["Our DFT code projects the states on free atoms' orbitals, made orthogonal by Löwdin's method, and our own script averages over energy, so counts and shares are approximate.", "A shell's centre is the mean energy of the middle 80% of its filled states, over all its element's atoms, and its marks are the means around their 10% and 90% points. Its count includes its share of the bonds, so a formally empty shell has one too.", "Energies are from the valence-band top, and states are counted down to −17 eV. A shell may have gaps between its marks, so its centre is a mean and needn't be a level. Weight in a distant band can pull a mark far out, and the centre too.", "The shares of the highest filled and the lowest empty state are means over any states that are degenerate with them. Those within 0.3 eV can differ, since a flatter band nearby can outweigh that state.", "The rest of the states lies in shells that aren't named, such as most elements' outer s, or in no orbital, as between the atoms. Most metals' empty p shells aren't projected on, so their neighbours' counts and shares take in part of that weight.", "These states are calculated without spin–orbit coupling, which would split I 5p and Tl 6p.", "The remaining notes are on the crystal's structure and ground state.", "Without spin–orbit coupling, the gap in r²SCAN+rVV10 of a halide of Tl or Pb is typically about 10% too narrow.", "With spin–orbit coupling a gap in r²SCAN+rVV10 is usually too narrow, so it needn't be nearer the real one than the gap without."], "values": {"filled_shells": {"Tl 6s": {"electrons_per_atom": 2.0, "centre_eV": -4.62, "lower_mark_eV": -5.6, "upper_mark_eV": -1.0}, "Tl 6p": {"electrons_per_atom": 1.0, "centre_eV": null, "lower_mark_eV": null, "upper_mark_eV": -1.8}, "I 5p": {"electrons_per_atom": 5.4, "centre_eV": -2.18, "lower_mark_eV": -3.6, "upper_mark_eV": -1.3}}, "shares_within_0.3_eV_of_the_valence_band_top_percent": {"I 5p": 60, "Tl 6s": 35, "Tl 6p": 4, "the rest": 1}, "shares_within_0.3_eV_of_the_conduction_band_bottom_percent": {"Tl 6p": 75, "I 5p": 9, "the rest": 16}, "shares_of_the_highest_filled_state_percent": {"I 5p": 61, "Tl 6s": 37, "the rest": 1}, "shares_of_the_lowest_empty_state_percent": {"Tl 6p": 74, "I 5p": 10, "the rest": 16}}, "structure": {"cell": {"a": 9.493, "c": 23.829}, "sites": [["Na", "9d", 0.5, 0, 0.5], ["Tl", "3a", 0, 0, 0], ["Tl", "3b", 0, 0, 0.5], ["Tl", "9e", 0.5, 0, 0], ["I", "6c", 0, 0, 0.2416], ["I", "18h", 0.1604, 0.8396, 0.0895]], "relaxed_in": "r²SCAN+rVV10", "starting_structure": "a calculated one from the Alexandria database"}, "ground_state": {"method": "r²SCAN+rVV10", "program": "our DFT code", "energy_above_hull_meV_per_atom": 25, "magnetic_order": "none"}, "notes_on_the_results": {"notes": ["Part of Tl 6p lies far down, among the s bands, which pull its lower mark down to −12.5 eV, and can pull its centre too, which comes out at −4.05 eV, so neither is given as a value."]}, "run_times": {"this_property": ["Our DFT code, r²SCAN+rVV10 single point with density of states (16 atoms, 4×4×4 k-mesh, 7×7×7 k-mesh for the density of states): 40 s on 16 vCPUs (Intel Xeon)."]}}